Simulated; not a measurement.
{"formula": "Mg2Co3Ga5", "space_group": "C2/c", "property": "magnetic ground state among collinear orders", "method": {"name": "r²SCAN", "program": "dft", "known_error": "On metals of V to Ni other than oxides and halides in our tests, it told rightly whether a magnet has a net moment or is an antiferromagnet in 82 of 96, made strong magnets' net moments 14% too large on average, and gave moments to 13 of 22 that have no magnetic order. Its competing phases and elements may have used any of our builds. Put on one zero, their energies agreed within 0.13 meV per atom in nine of ten, but about one magnetic run in fifty ended in another state."}, "notes": ["The moments are spins alone, and a site's is that within a sphere whose radius is about 0.4 of its atom's shortest bond.", "A label such as Co1 counts that element's sites, in the structure's order.", "r²SCAN puts the magnetic metals Cr, Fe and Co too low in energy beside many of their compounds, so one that has been made can seem unstable, most of all where that element is among its competing phases.", "Plain r²SCAN's moments in the antiferromagnetic metals that we tested were about right where the measured ones are large, but 1 to 2 μB too high where those are about 2 μB or less. Plain r²SCAN also gives moments, small or large, to many metals that have no magnetic order."], "caution": "Some of these results are doubtful; see the notes after them.", "structure": {"cell": {"a": 9.893, "b": 11.777, "c": 5.179, "beta": 106.03}, "sites": [["Mg", "8f", 0.1137, 0.2157, 0.0454], ["Co", "4e", 0, 0.5071, 0.25], ["Co", "8f", 0.1473, 0.1466, 0.5478], ["Ga", "4e", 0, 0.9983, 0.25], ["Ga", "8f", 0.1226, 0.346, 0.5537], ["Ga", "8f", 0.2146, 0.4537, 0.09]], "relaxed_in": "r²SCAN", "starting_structure": "a calculated one from the Alexandria database"}, "values": {"magnetic_order": "antiferromagnetic", "kind_of_order_is_decided_in_this_method": true, "net_moment_μB_per_formula_unit": 0.0, "site_moments_μB": {"Co1": [0.7, -0.7], "Co2": [0.71, -0.71]}, "list_of_orders": [{"order": "spins opposed in none of the Co1–Co1 pairs at 2.58 Å, all of the Co2–Co2 pairs at 3.33 Å and all of the Co1–Co2 pairs at 3.82 Å", "energy_meV_per_magnetic_atom": -2.2}, {"order": "spins opposed in half of the Co1–Co1 pairs at 2.58 Å, all of the Co2–Co2 pairs at 3.33 Å and all of the Co1–Co2 pairs at 3.82 Å", "energy_meV_per_magnetic_atom": -1.6}, {"order": "parallel spins", "energy_meV_per_magnetic_atom": 0}, {"order": "the ground state's order (spins opposed in all of the Co1–Co1 pairs at 2.58 Å, all of the Co2–Co2 pairs at 3.33 Å and all of the Co1–Co2 pairs at 3.82 Å)", "energy_meV_per_magnetic_atom": 0.1}]}, "ground_state": {"method": "r²SCAN", "program": "dft", "energy_above_hull_meV_per_atom": 111}, "notes_on_the_results": {"notes": ["By their coarse meshes of k-points, the list's energies can be several meV off.", "Spins are opposed in all of the Co1–Co1 pairs at 2.60 Å and in all of the Co2–Co2 pairs at 3.30 Å.", "This is the lowest state found from 20 collinear starts. The list's distances and energies, per Co, are from rougher runs with fewer k-points, on the structure relaxed from parallel spins. With the two compared states relaxed and with the full k-points, this state lies 7.7 meV per Co below parallel spins. The order that is lowest in the list has no final run to set against this one, so the pattern of the opposed spins is in doubt. The list leaves out further states, from +5.5 up."]}}